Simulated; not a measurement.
{"formula": "Ti5AuZn4", "space_group": "Pmmm", "property": "electric field gradients and quadrupole couplings", "method": {"name": "r²SCAN", "program": "dft", "known_error": "In our tests on 74 crystals, none a known magnet or with a U, 83 quadrupole couplings lay typically 10% from the measured ones, but small ones can be far off, and in four salts with nearly degenerate d orbitals Fe's Mössbauer splittings were mostly 1.6 to 3 times too large."}, "notes": ["The gradients are for atoms at rest. Vzz is the tensor's principal value of largest size. A coupling is the size of eQVzz/h, for the isotope's tabulated quadrupole moment Q (Stone, IAEA, INDC(NDS)-0833, 2021). A site's number counts its element's sites in the structure's order. The gradients are calculated with harder PAW data than usual, which can change the gradients at elements other than Au by about a tenth.", "Spin–orbit coupling is left out, which can move the gradients at and beside Au. In our tests it moved some heavy elements' by next to nothing, and Bi's in Bi₂Se₃ by over half.", "The gradients are those of the magnetic state, whose order, uneven filling of the orbitals or slight distortion can give a site a gradient or an asymmetry that the structure's symmetry forbids. Where it makes a site's atoms differ, the largest is given. An NQR line leaves out the hyperfine field of that order, which would split it.", "The remaining notes are on the crystal's structure and ground state.", "r²SCAN can give a metal moments that are too large, or that the real one lacks, and can choose the wrong order."], "caution": "The crystal's structure or ground state is in some doubt; see the notes after the results.", "structure": {"cell": {"a": 2.859, "b": 3.892, "c": 14.092}, "sites": [["Ti", "1a", 0, 0, 0], ["Ti", "2q", 0, 0, 0.1997], ["Ti", "2q", 0, 0, 0.3949], ["Au", "1h", 0.5, 0.5, 0.5], ["Zn", "2t", 0.5, 0.5, 0.0984], ["Zn", "2t", 0.5, 0.5, 0.2965]], "relaxed_in": "r²SCAN", "starting_structure": "a calculated one from the Alexandria database"}, "values": {"sites": {"Ti1": {"Vzz_1e21_V_per_m2": 2.66, "asymmetry": 0.0, "isotope": "49Ti", "quadrupole_coupling_size_MHz": 15.9, "highest_NQR_line_MHz": 3.41}, "Ti2": {"Vzz_1e21_V_per_m2": 2.24, "asymmetry": 0.01, "isotope": "49Ti", "quadrupole_coupling_size_MHz": 13.3, "highest_NQR_line_MHz": 2.86}, "Ti3": {"Vzz_1e21_V_per_m2": 2.16, "asymmetry": 0.03, "isotope": "49Ti", "quadrupole_coupling_size_MHz": 12.9, "highest_NQR_line_MHz": 2.76}, "Zn1": {"Vzz_1e21_V_per_m2": -4.02, "asymmetry": 0.1, "isotope": "67Zn", "quadrupole_coupling_size_MHz": 11.9, "highest_NQR_line_MHz": 3.55}, "Zn2": {"Vzz_1e21_V_per_m2": -5.09, "asymmetry": 0.06, "isotope": "67Zn", "quadrupole_coupling_size_MHz": 15.0, "highest_NQR_line_MHz": 4.5}}}, "ground_state": {"method": "r²SCAN", "program": "dft", "energy_above_hull_meV_per_atom": 36, "magnetic_order": "antiferromagnetic", "kind_of_order_is_decided_in_this_method": false}, "notes_on_the_results": {"notes": ["By Löwdin's projections, Au's d orbitals hold 9.56 electrons, and dxy + dx²−y² − (dxz + dyz)/2 − dz² is +0.03, with z along the axis of Vzz. These counts move charge from anions to cations, so they compare only between sites with like neighbours, and to about 0.03 electron. A positive imbalance makes Vzz more positive, but uneven p orbitals, which aren't counted, often outweigh it.", "At Ti1, Ti2, Ti3, Zn1 and Zn2, a coarser mesh of k-points may change the gradient by up to a quarter, or by 0.04 × 10²¹ V/m² where it is small.", "The remaining notes are on the crystal's structure and ground state.", "The crystal's relaxation began in space group P4/mmm with 10 atoms in the primitive cell, and didn't keep that symmetry.", "The magnetic order is undecided, since a start with parallel spins from this structure ends lower.", "Against the structure on which the magnetic orders were first compared, the lowest one's relaxation strains the crystal by up to 16.5% and shifts atoms by up to 0.05 Å.", "Relaxed from the crystal's structure, a start with parallel spins ends as low or lower, so the magnetic order is in doubt."]}, "run_times": {"this_property": ["r²SCAN single point with electric field gradients, 2 runs (20 atoms, spin-polarised, 800 eV cutoff): 1.7 min (300 k-points) and 3.6 min (576 k-points) on 16 vCPUs (AMD EPYC).", "r²SCAN single point (20 atoms, 288 k-points, spin-polarised): 90 s on 16 vCPUs (Intel Xeon).", "Together these used 1.8 vCPU-hours."]}}